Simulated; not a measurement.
{"subject": "a clean grain boundary", "material": "Rh (fcc)", "boundary": "Σ67 (337)[1-10] symmetric tilt boundary", "method": "Plane-wave PAW DFT in our DFT code, at 0 K, without vibrations or spin–orbit coupling. The cell is a periodic bicrystal of 54 atoms, with two equivalent boundaries about 13 Å apart. r²SCAN relaxed its atoms (to 0.01 eV/Å, from a shaken start in place of the program's test for saddles) and its third vector, with the other two held at r²SCAN's bulk lattice. The boundary's energy is the bicrystal's excess over the perfect crystal, on the same k-points in the plane. The work of separation is the energy to part one boundary into two faces in the same repeat, so it has no plastic work and no larger reconstruction. The faces are as the cut leaves them, and may keep part of the boundary. r²SCAN relaxed the faces on a coarser mesh, and their energy is on the bicrystal's. The values in PBEsol and RPBE are single points on r²SCAN's structures, scaled evenly to each method's own bulk volume. The bicrystal's mesh has 112 k-points, a Gaussian smearing of 0.15 eV is extrapolated to none, and the smooth cutoff's middle is 450 eV in r²SCAN, 450 eV in PBEsol and 450 eV in RPBE. The search for lower electronic states was on for these energies.", "search": "Potentials only proposed the structures. 9,414 trials, many with annealing, varied the grains' slide and the boundary's number of atoms, in repeats of up to 2 coincidence cells. Most ran on the learned potential NEP89, and the learned potential PET-MAD ranked the best. The first two searches, which were independent, did not end on the same energy. r²SCAN relaxed 4 candidates, and this is the lowest that ended soundly, or the simplest within 0.003 J/m² plus 0.7% of it. The cut is the weakest that the potential found among 44 flat and wavy ones, with the two weakest compared in r²SCAN.", "lab_check": "This sort missed its lab check, of clean boundaries in metals. The median of three of our higher-energy boundaries stood for a polycrystal. The energies were measured hot, and ours are at 0 K. Works of separation are unchecked.", "our_tests": "These are of samples from all our crystals. Of 62 boundaries searched again, about three times as long and from other seeds, 4 fell by 3 to 5% in energy and no other by over 1%. In 30, grains 1.7 times as thick changed the energy by 1.3% on average (at most 6.5%), and the excess volume by 0.03 Å (10% of its mean). Relaxing 13 again, with no symmetry and the program's own tolerances and test for saddles, left 12 within 0.5%, while one grain of the other transformed. On six, VASP's r²SCAN was within 3% of our DFT code's in the work of separation, and in the energy within 4%, or 0.003 J/m² for a twin of 0.02.", "doubts": ["Some of these results are doubtful; see the notes after them."], "geometry": {"relation": "The upper grain is the lower one turned by 180° about the boundary's normal.", "disorientation_deg": 60.5, "lower_grain's_directions": {"x": "[1-10]", "y": "[77-6]"}, "r²SCAN_lattice_constants_A": [3.801, 3.801, 3.801], "in_series": ["symmetric tilt about [1-10], at 62.4° (the tilt angle, which is 0° on (001))"]}, "boundary_energy_J_m2": {"r²SCAN": 1.164, "PBEsol": 1.287, "RPBE": 1.051}, "work_of_separation_J_m2": {"r²SCAN": 4.16, "PBEsol": 4.49, "RPBE": 3.28}, "agreement": "The methods agree on the sign of the boundary's energy, and span 20% of r²SCAN's value. The methods agree on the sign of the work of separation, and span 29% of r²SCAN's value.", "r²SCAN_form": {"about": "A bond joins atoms within 3.24 Å. An atom is disturbed if its nearest shells, of twelve or more atoms, lie, as a root mean square, over a tenth of the shortest bond from their places in either grain. A hole's radius is the distance from its middle to the nearest nucleus. Counts are for one boundary.", "excess_volume_A3_per_A2": 0.2, "repeat_in_coincidence_cells": 1, "repeat's_area_A2": 29.6, "the_boundary's_plane_is": "no mirror or glide plane", "disturbed_atoms_per_nm2": 30.4, "net_bonds_missing_per_nm2": 13.5, "bonds_cut_in_separation_per_nm2": 44.0, "shortest_distances_A": {"bicrystal": {"Rh–Rh": 2.46}, "bulk": {"Rh–Rh": 2.69}}, "roomiest_hole's_radius_A": {"bicrystal": 2.08, "bulk": 1.9}}, "r²SCAN_sites": {"about": "The 12 most disturbed of the boundary's unlike sites, and then the bulk's.", "columns": ["element", "height_over_the_boundary_A", "in_each_repeat", "bonds", "shortest_bond_A", "mean_bond_A", "voronoi_volume_A3", "bader_charge_e"], "rows": [["Rh", -0.2, 1, 11, 2.56, 2.68, 14.3, -0.01], ["Rh", -0.41, 1, 12, 2.57, 2.74, 14.6, -0.01], ["Rh", 0.86, 1, 11, 2.65, 2.73, 15.1, 0.02], ["Rh", -0.9, 1, 11, 2.61, 2.7, 14.6, 0.0], ["Rh", 0.84, 1, 11, 2.46, 2.65, 13.7, 0.0], ["Rh", -1.58, 1, 11, 2.46, 2.69, 14.3, 0.01], ["Rh", -1.84, 1, 11, 2.57, 2.67, 14.1, 0.0], ["Rh", 1.84, 1, 11, 2.56, 2.62, 13.2, -0.03], ["Rh", 2.25, 1, 11, 2.62, 2.73, 15.1, 0.01], ["Rh", 1.9, 1, 12, 2.64, 2.71, 14.0, 0.0], ["Rh", 4.05, 1, 12, 2.6, 2.68, 13.5, -0.01], ["Rh", 4.7, 1, 12, 2.64, 2.72, 14.1, 0.01], ["Rh", "bulk", null, 12, 2.69, 2.69, 13.7, 0.0]]}, "r²SCAN_other_forms": [{"repeat_in_coincidence_cells": 1, "boundary_energy_J_m2": 1.179, "excess_volume_A3_per_A2": 0.21}, {"repeat_in_coincidence_cells": 1, "boundary_energy_J_m2": 1.278, "excess_volume_A3_per_A2": 0.24}], "r²SCAN_structure": {"about": "The relaxed bicrystal, in Cartesian Å. One boundary lies at z = 12.73, and the other at about 0.", "cell": [[2.687, 0.0, 0.0], [-1.344, 10.999, 0.0], [0.0, 0.0, 25.463]], "atoms": ["Rh 1.34 9.64 0.84", "Rh 1.34 3.15 0.86", "Rh 0.00 7.63 1.84", "Rh 0.00 1.05 1.90", "Rh 1.34 5.41 2.25", "Rh 0.00 9.96 3.05", "Rh 0.00 3.35 3.25", "Rh 1.34 7.83 4.05", "Rh 1.34 1.26 4.28", "Rh 0.00 5.65 4.70", "Rh 1.34 10.14 5.34", "Rh 1.34 3.55 5.61", "Rh 0.00 8.01 6.30", "Rh 0.00 1.43 6.60", "Rh 1.34 5.85 7.07", "Rh 0.00 10.31 7.64", "Rh 0.00 3.73 7.95", "Rh 1.34 8.17 8.59", "Rh 1.34 1.60 8.91", "Rh 0.00 6.03 9.43", "Rh 1.34 10.46 9.97", "Rh 1.34 3.91 10.28", "Rh 0.00 8.33 10.90", "Rh 0.00 1.81 11.16", "Rh 1.34 6.28 11.83", "Rh 0.00 10.46 12.32", "Rh 0.00 4.15 12.53", "Rh 0.00 1.36 13.57", "Rh 0.00 7.85 13.59", "Rh 1.34 3.37 14.57", "Rh 1.34 9.95 14.63", "Rh 0.00 5.59 14.98", "Rh 1.34 1.04 15.78", "Rh 1.34 7.65 15.98", "Rh 0.00 3.17 16.78", "Rh 0.00 9.74 17.01", "Rh 1.34 5.35 17.43", "Rh 0.00 0.85 18.07", "Rh 0.00 7.44 18.34", "Rh 1.34 2.99 19.03", "Rh 1.34 9.57 19.33", "Rh 0.00 5.15 19.80", "Rh 1.34 0.69 20.37", "Rh 1.34 7.27 20.68", "Rh 0.00 2.83 21.32", "Rh 0.00 9.40 21.64", "Rh 1.34 4.97 22.16", "Rh 0.00 0.53 22.70", "Rh 0.00 7.09 23.01", "Rh 1.34 2.67 23.63", "Rh 1.34 9.19 23.89", "Rh 0.00 4.72 24.57", "Rh 1.34 0.54 25.05", "Rh 1.34 6.85 25.26"]}, "notes_on_the_results": {"doubts": ["Few or none of the search's random starts led straight to this form, so a lower one may well exist.", "With all its atoms free, the cleaved cell's thin grains or its second boundary changed, and r²SCAN's work of separation was 3.77 J/m². So the half of it around that boundary was held, which can leave the work a few per cent high.", "On the final mesh the cleaved cell has a force of 0.4 eV/Å left, counting its held atoms."]}, "run_times": ["search for the boundary's low forms, on the learned potential NEP89 (in LAMMPS) and the learned potential PET-MAD, 4 runs: 750 to 1,181 s each on 16 vCPUs (AMD EPYC).", "r²SCAN relaxation of the bulk, in our DFT code (1 atoms): 15 s on 16 vCPUs (AMD EPYC).", "r²SCAN relaxation of one form of the boundary, with single points of it and of the perfect crystal, in our DFT code, 4 runs (52 to 58 atoms): 155 to 237 s each on 16 vCPUs (AMD EPYC).", "r²SCAN single points of the bicrystal and the perfect crystal, in our DFT code, 3 runs (54 to 58 atoms): 607 to 947 s each on 16 vCPUs (AMD EPYC).", "search for the weakest cut, on the learned potential PET-MAD, 2 runs (54 atoms): 119 to 134 s each on 16 vCPUs (AMD EPYC).", "r²SCAN relaxation and single point of the cleaved cell, in our DFT code, 4 runs (54 atoms): 2,116 to 3,723 s each on 16 vCPUs (AMD EPYC).", "PBEsol relaxation of the bulk, in our DFT code (1 atoms): 12 s on 16 vCPUs (AMD EPYC).", "PBEsol single points of the bicrystal and the perfect crystal, in our DFT code (54 atoms): 248 s on 16 vCPUs (AMD EPYC).", "PBEsol single point of the cleaved cell, in our DFT code (54 atoms): 506 s on 16 vCPUs (AMD EPYC).", "RPBE relaxation of the bulk, in our DFT code (1 atoms): 13 s on 16 vCPUs (AMD EPYC).", "RPBE single points of the bicrystal and the perfect crystal, in our DFT code (54 atoms): 318 s on 16 vCPUs (AMD EPYC).", "RPBE single point of the cleaved cell, in our DFT code (54 atoms): 519 s on 16 vCPUs (AMD EPYC)."]}